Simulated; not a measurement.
{"formula": "Cu2Cr3NbS8", "space_group": "C2", "property": "relaxed structure and formation energy", "method": {"name": "r²SCAN", "program": "dft", "known_error": "On magnetic metals in our tests, it missed measured formation enthalpies by 0.08 eV per atom and volumes by 2% on average. Its competing phases and elements may have used any of our builds. Put on one zero, their energies agreed within 0.13 meV per atom in nine of ten, but about one magnetic run in fifty ended in another state."}, "notes": ["A learned potential took the relaxation's first steps, and DFT finished it. No distortion of lower symmetry was looked for, except any that an order of spins or orbitals brings, so the crystal may be unstable against one.", "The hull is built from a list of measured and predicted phases of these elements, in the same method. Most of those were relaxed by a learned potential and then loosely by DFT, which in a few left the potential's cell as it was.", "In our tests the cohesive energies of 22 transition metals missed by 0.4 eV per atom on average, and a compound carries its elements' errors in proportion.", "A label such as Cr1 counts that element's sites, in the structure's order.", "The formation energy is relative to fcc Cu, antiferromagnetic bcc Cr, bcc Nb and orthorhombic S₈.", "The relaxed crystal is itself among the listed phases, one from the Materials Project.", "r²SCAN can give a metal moments that are too large, or that the real one lacks, and can choose the wrong order."], "caution": "Some of these results are doubtful; see the notes after them.", "values": {"formation_energy_eV_per_atom": -0.949, "energy_above_hull_meV_per_atom": 0, "cohesive_energy_eV_per_atom": 4.4, "band_gap_eV": 0.0, "states_at_fermi_level_per_eV_per_atom": 0.018, "unenhanced_sommerfeld_coefficient_mJ_per_K2_per_mol_of_atoms": 0.04, "density_g_per_cm3": 4.27, "volume_Å3_per_atom": 17.55, "magnetic_order": "antiferromagnetic", "kind_of_order_is_decided_in_this_method": true, "net_moment_μB_per_formula_unit": 0.0, "dimensions_of_bonding": 3, "is_polar": true, "nearest_neighbours_Å": {"Cu–S": 2.25, "Cr–S": 2.4, "Nb–S": 2.4}, "neighbours": {"Cu": "4 S (2 at 2.25, 1 at 2.26 and 1 at 2.27 Å) [CuS₄ tetrahedron]", "Cr1 and Cr2": "6 S at 2.40 to 2.44 Å [CrS₆ octahedron, angles 85 to 96°]", "Nb": "6 S (2 at 2.40, 2 at 2.46 and 2 at 2.53 Å) [NbS₆ octahedron, angles 85 to 96°]", "S1, S2 and S4": "1 Cu at 2.25 to 2.27 Å, 1 Nb at 2.40 to 2.53 Å and 2 Cr at 2.40 to 2.44 Å", "S3": "1 Cu at 2.25 Å and 3 Cr at 2.40 Å"}, "shortest_distances_of_other_pairs_Å": {"Cr–Nb": 3.41, "Cr–Cr": 3.54}, "lowest_mixture_of_other_formulas": [{"formula": "CuCr2S4", "space_group": "Fd-3m", "share_of_atoms": 0.75, "formation_energy_eV_per_atom": -0.89, "structure_is_from": "the Materials Project"}, {"formula": "CuNb2S4", "space_group": "Cm", "share_of_atoms": 0.25, "formation_energy_eV_per_atom": -1.129, "structure_is_from": "our own calculations"}], "energy_above_that_mixture_meV_per_atom": 0}, "structure": {"cell": {"a": 11.997, "b": 7.093, "c": 6.973, "beta": 124.09}, "sites": [["Cu", "4c", 0.1265, 0, 0.8746], ["Cr", "2a", 0, 0.4903, 0], ["Cr", "4c", 0.2497, 0.7416, 0.5016], ["Nb", "2b", 0, 0.5104, 0.5], ["S", "4c", 0.004, 0.7371, 0.2479], ["S", "4c", 0.0089, 0.2551, 0.2563], ["S", "4c", 0.241, 0.4936, 0.259], ["S", "4c", 0.2469, 0.4896, 0.7336]], "relaxed_in": "r²SCAN", "before_relaxation": {"source": "a calculated one from the Materials Project", "space_group": "C2", "cell": {"a": 11.932, "b": 7.109, "c": 6.957, "beta": 123.71}, "sites": [["Cu", "4c", 0.1271, 0, 0.8772], ["Cr", "2a", 0, 0.4846, 0], ["Cr", "4c", 0.2472, 0.7315, 0.5039], ["Nb", "2b", 0, 0.5141, 0.5], ["S", "4c", 0.0022, 0.7352, 0.2424], ["S", "4c", 0.0119, 0.2516, 0.2579], ["S", "4c", 0.2411, 0.4876, 0.26], ["S", "4c", 0.2471, 0.4772, 0.7316]]}}, "notes_on_the_results": {"notes": ["The states at the Fermi level are averaged over about 0.1 eV. The mesh of k-points doesn't resolve so few, so they and the Sommerfeld coefficient are only rough.", "Through its 4 S, Cu shares corners with 9 Cr and 3 Nb. Through its 6 S, each Cr shares edges with 4 Cr and 2 Nb, and corners with 6 Cu. Through its 6 S, Nb shares edges with 6 Cr, and corners with 6 Cu.", "Learned potentials relaxed some other structures of this formula and put them higher, and DFT didn't calculate them. The nearest are in space groups Pm and P2/m, and are estimated to lie about 100 and 105 meV per atom higher.", "Any gap is under 0.05 eV, as the valence and conduction bands touch or nearly do.", "Its bands, in r²SCAN, touch or overlap only slightly, and that functional can close a real gap."]}, "run_times": {"relaxation_and_ground_state": ["r²SCAN single point (14 atoms, 48 k-points, spin-polarised): 32 s on 4 vCPUs (AMD EPYC).", "r²SCAN single point, 15 runs: from 11 s (14 atoms, 192 k-points, light settings) to 75 s (28 atoms, 192 k-points, spin-polarised) on 16 vCPUs (AMD EPYC), summing to 9.3 min.", "r²SCAN relaxation, 2 runs (spin-polarised): 53 s (14 atoms, 168 k-points, 8 steps) and 2.8 min (28 atoms, 192 k-points, 5 steps) on 16 vCPUs (AMD EPYC).", "r²SCAN single point with band energies, 3 runs (28 atoms, 192 k-points, spin-polarised): from 1.7 min (bands at 15 k-points) to 3.5 min (bands at 162 k-points) on 16 vCPUs (AMD EPYC), summing to 8.1 min.", "Together these used 5.7 vCPU-hours."]}}